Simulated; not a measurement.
{"formula": "Sc6Co2Si", "space_group": "Immm", "property": "relaxed structure and formation energy", "method": {"name": "r²SCAN", "program": "dft", "known_error": "On alloys and other crystals with few anions or none in our tests, it missed measured formation enthalpies by 0.05 eV per atom and volumes by 1.5% on average. Its competing phases and elements may have used any of our builds. Put on one zero, their energies agreed within 0.13 meV per atom in nine of ten, but about one magnetic run in fifty ended in another state."}, "notes": ["A learned potential took the relaxation's first steps, and DFT finished it. No distortion of lower symmetry was looked for, except any that an order of spins or orbitals brings, so the crystal may be unstable against one.", "The hull is built from a list of measured and predicted phases of these elements, in the same method. Most of those were relaxed by a learned potential and then loosely by DFT, which in a few left the potential's cell as it was.", "In our tests the cohesive energies of 22 transition metals missed by 0.4 eV per atom on average, and a compound carries its elements' errors in proportion.", "The states at the Fermi level are averaged over about 0.1 eV.", "A label such as Sc1 counts that element's sites, in the structure's order.", "The formation energy is relative to hcp Sc (ferromagnetic in r²SCAN, unlike the real metal; the moments lower that metal by about 40 meV per Sc atom), ferromagnetic fcc Co (lower in r²SCAN than its usual form) and diamond Si.", "Our list of phases has no other structure of this formula, so none was compared.", "r²SCAN puts the magnetic metals Cr, Fe and Co too low in energy beside many of their compounds, so one that has been made can seem unstable, most of all where that element is among its competing phases. In our tests, the formation energies of CoSb, Co₂P, Zr₂Co, HfCo₂, FeGe, FeSi and Cr₃Si lay about 0.1 to 0.2 eV per atom above measured ones, but those of Pt's alloys with Cr or Fe (CrPt₃, FePt, FePt₃ and Fe₃Pt) lay about as far below."], "values": {"formation_energy_eV_per_atom": -0.334, "energy_above_hull_meV_per_atom": 37, "cohesive_energy_eV_per_atom": 4.59, "band_gap_eV": 0.0, "states_at_fermi_level_per_eV_per_atom": 0.45, "unenhanced_sommerfeld_coefficient_mJ_per_K2_per_mol_of_atoms": 1.05, "density_g_per_cm3": 4.04, "volume_Å3_per_atom": 19.01, "magnetic_order": "none", "dimensions_of_bonding": 3, "is_polar": false, "nearest_neighbours_Å": {"Co–Co": 2.17, "Sc–Co": 2.47, "Sc–Si": 2.77}, "neighbours": {"Sc1": "2 Co at 2.47 and 2.91 Å, 2 Si at 2.77 and 2.94 Å and 9 Sc at 3.16 to 3.48 Å", "Sc2": "3 Co (1 at 2.50 and 2 at 2.69 Å), 1 Si at 3.10 Å and 10 Sc at 3.14 to 3.36 Å", "Sc3": "3 Co (2 at 2.73 and 1 at 2.76 Å), 2 Si at 2.88 and 3.38 Å and 9 Sc at 3.16 to 3.36 Å", "Co1": "8 Sc (2 at 2.47, 4 at 2.69 and 2 at 2.76 Å), 1 Co at 2.83 Å and 1 Si at 2.94 Å", "Co2": "1 Co at 2.17 Å and 8 Sc (2 at 2.50, 4 at 2.73 and 2 at 2.91 Å)", "Si1": "12 Sc (4 at 2.94, 4 at 3.10 and 4 at 3.38 Å) [icosahedron]", "Si2": "8 Sc (4 at 2.77 and 4 at 2.88 Å) and 2 Co at 2.94 Å"}, "lowest_mixture_of_other_formulas": [{"formula": "ScCo", "space_group": "Pm-3m", "share_of_atoms": 0.444, "formation_energy_eV_per_atom": -0.295, "structure_is_from": "the Materials Project"}, {"formula": "Sc5Si3", "space_group": "P6_3/mcm", "share_of_atoms": 0.296, "formation_energy_eV_per_atom": -0.81, "structure_is_from": "the Materials Project"}, {"formula": "Sc", "share_of_atoms": 0.259}], "energy_above_that_mixture_meV_per_atom": 37}, "structure": {"cell": {"a": 8.692, "b": 8.708, "c": 9.04}, "sites": [["Sc", "8l", 0, 0.3001, 0.2386], ["Sc", "8m", 0.1922, 0, 0.1738], ["Sc", "8n", 0.2771, 0.3183, 0], ["Co", "4g", 0, 0.1626, 0], ["Co", "4i", 0, 0, 0.3798], ["Si", "2b", 0, 0.5, 0.5], ["Si", "2d", 0.5, 0, 0.5]], "relaxed_in": "r²SCAN", "before_relaxation": {"source": "a calculated one from the Alexandria database", "space_group": "Immm", "cell": {"a": 8.688, "b": 8.693, "c": 9.097}, "sites": [["Sc", "8l", 0, 0.3008, 0.2403], ["Sc", "8m", 0.1939, 0, 0.1738], ["Sc", "8n", 0.2769, 0.3181, 0], ["Co", "4g", 0, 0.1631, 0], ["Co", "4i", 0, 0, 0.3778], ["Si", "2b", 0, 0.5, 0.5], ["Si", "2d", 0.5, 0, 0.5]]}}, "notes_on_the_results": {"notes": ["The relaxed crystal is itself among the listed phases, one from Alexandria.", "No lower state came from starting with parallel or opposed spins."]}, "run_times": {"relaxation_and_ground_state": ["The learned potential PET-OMat, first guess at the structure, which DFT may not use (18 atoms): 10 s on 4 vCPUs (Intel Xeon).", "r²SCAN single point, 10 runs: from 11 s (18 atoms, 96 k-points, light settings) to 1.9 min (36 atoms, 48 k-points, spin-polarised, light settings) on 4 vCPUs, summing to 9.6 min.", "r²SCAN single point, 8 runs: from 15 s (18 atoms, 256 k-points) to 50 s (36 atoms, 48 k-points, spin-polarised, light settings) on 16 vCPUs (AMD EPYC), summing to 4.4 min.", "r²SCAN single point (36 atoms, 48 k-points, spin-polarised, light settings): 5 s on one H100 GPU.", "r²SCAN relaxation (18 atoms, 108 k-points, 5 steps): 47 s on 4 vCPUs (Intel Xeon Platinum 8488C).", "r²SCAN single point with band energies (18 atoms, 5×5×5 k-mesh, bands at 153 k-points): 14 s on 16 vCPUs (AMD EPYC).", "Together these used 1.9 vCPU-hours and 5 s of an H100."]}}